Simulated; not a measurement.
{"formula": "Ce5Nb2O12", "space_group": "C2/m", "property": "orbital make-up of the electronic states", "method": {"name": "r²SCAN+U (U = 1 eV on Ce), with Löwdin's projections of the states", "program": "dft", "known_error": "We haven't tested it with a U on an f shell, and without a U another choice of orbitals often changes a share by 10 to 60% of itself, and typically moves a centre by 0.1 eV, or by 0.3 for an early metal's d and 0.7 for a metal's p."}, "notes": ["The DFT code projects the states on free atoms' orbitals, made orthogonal by Löwdin's method, and our own script averages over energy, so counts and shares are approximate.", "A shell's centre is the mean energy of the middle 80% of its filled states, over all its element's atoms, and its marks are the means around their 10% and 90% points. Its count includes its share of the bonds, so a formally empty shell has one too.", "What a shell has below the lowest energy that is counted, as in the 2s bands of N, O and F, is left out, so its count can be short.", "Energies are from the valence-band top, and states are counted down to −12 eV. A shell may have gaps between its marks, so its centre is a mean and needn't be a level. Weight in a distant band can pull a mark far out, and the centre too.", "The U lowers the filled states of the shell that it acts on and raises the empty ones, so these figures depend on its size.", "The shares of the highest filled and the lowest empty state are means over any states that are degenerate with them. Those within 0.3 eV can differ, since a flatter band nearby can outweigh that state.", "The rest of the states lies in shells that aren't named, such as most elements' outer s, or in no orbital, as between the atoms. Most metals' empty p shells aren't projected on, so their neighbours' counts and shares take in part of that weight.", "The d shell of Ce is wide enough to take in part of the neighbours' states, so its weight in the filled states can be too high.", "These states are calculated without spin–orbit coupling, which would split Ce 4f.", "The remaining notes are on the crystal's structure and ground state.", "In our tests on UO₂, CeO₂ and CeF₃, the gap in r²SCAN+U was about 1 to 3 eV too narrow (against the measured gaps in Chen and Kaltsoyannis, J. Phys. Chem. C 126, 11426, 2022; Lukens et al., Chemical Science, 2023; and Itoh et al., Journal of Luminescence, 2009).", "r²SCAN+U can choose the wrong magnetic order, or give one to a crystal that really has none."], "caution": "The crystal's structure or ground state is in some doubt; see the notes after the results.", "values": {"filled_shells": {"Ce 5d": {"electrons_per_atom": 1.1, "centre_eV": -4.9, "lower_mark_eV": -6.5, "upper_mark_eV": -3.7}, "Ce 4f": {"electrons_per_atom": 1.2, "centre_eV": -0.5, "lower_mark_eV": -3.9, "upper_mark_eV": 0.0}, "Nb 4d": {"electrons_per_atom": 2.7, "centre_eV": -5.82, "lower_mark_eV": -7.1, "upper_mark_eV": -1.3}, "O 2p": {"electrons_per_atom": 4.8, "centre_eV": -4.64, "lower_mark_eV": -6.5, "upper_mark_eV": -3.4}}, "shares_within_0.3_eV_of_the_valence_band_top_percent": {"Ce 4f": 95, "Nb 4d": 2, "O 2p": 2, "Ce 5d": 1}, "shares_within_0.3_eV_of_the_conduction_band_bottom_percent": {"Nb 4d": 66, "O 2p": 15, "Ce 4f": 13, "Ce 5d": 3, "the rest": 3}, "shares_of_the_highest_filled_state_percent": {"Ce 4f": 97, "O 2p": 2, "the rest": 1}, "shares_of_the_lowest_empty_state_percent": {"Nb 4d": 53, "Ce 4f": 29, "O 2p": 11, "Ce 5d": 4, "the rest": 3}}, "structure": {"cell": {"a": 12.819, "b": 6.078, "c": 7.768, "beta": 107.63}, "sites": [["Ce", "2a", 0, 0, 0], ["Ce", "4i", 0.3086, 0, 0.1403], ["Ce", "4i", 0.3101, 0, 0.671], ["Nb", "4h", 0, 0.231, 0.5], ["O", "4i", -0.0012, 0, 0.3103], ["O", "4i", 0.4994, 0, 0.6755], ["O", "8j", 0.1559, 0.2507, 0.0773], ["O", "8j", 0.1593, 0.2621, 0.5789]], "relaxed_in": "r²SCAN+U (U = 1 eV on Ce)", "starting_structure": "a calculated one from the Alexandria database"}, "ground_state": {"method": "r²SCAN+U", "program": "dft", "energy_above_hull_meV_per_atom": 14, "magnetic_order": "antiferromagnetic", "kind_of_order_is_decided_in_this_method": false}, "notes_on_the_results": {"notes": ["The remaining notes are on the crystal's structure and ground state.", "The magnetic order is undecided, since the lowest states are too close to rank with confidence.", "The electrons with a U may settle in several states, and this is the lowest that a search found in this cell."]}, "run_times": {"this_property": ["r²SCAN+U single point with density of states (38 atoms, 60 k-points, 360-point k-mesh for the density of states, spin-polarised): 8.8 min on 16 vCPUs (AMD EPYC)."]}}